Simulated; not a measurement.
{"formula": "Ca3Ge3Mo2O12", "space_group": "Ia-3d", "property": "orbital make-up of the electronic states", "method": {"name": "r²SCAN+U (U = 2.7 eV on Mo), with Löwdin's projections of the states", "program": "our DFT code", "known_error": "In our tests on eleven compounds of Cr to Ni, VASP's U, which acts on other orbitals than our DFT code's, gave the d states 1 to 9 points more of the valence edge, in one made the lowest empty state another band's, and moved the d states' centre up by up to 0.4 eV and the anion's p down by up to 0.6 in the five where those were compared, while another choice of orbitals often changes a share by 10 to 60% of itself."}, "notes": ["Our DFT code projects the states on free atoms' orbitals, made orthogonal by Löwdin's method, and our own script averages over energy, so counts and shares are approximate.", "A shell's centre is the mean energy of the middle 80% of its filled states, over all its element's atoms, and its marks are the means around their 10% and 90% points. Its count includes its share of the bonds, so a formally empty shell has one too.", "What a shell has below the lowest energy that is counted, as in the 2s bands of N, O and F, is left out, so its count can be short.", "Energies are from the valence-band top, and states are counted down to −12 eV, or −17 for Ge 4s. A shell may have gaps between its marks, so its centre is a mean and needn't be a level. Weight in a distant band can pull a mark far out, and the centre too.", "The U lowers the filled states of the shell that it acts on and raises the empty ones, so these figures depend on its size.", "The shares of the highest filled and the lowest empty state are means over any states that are degenerate with them. Those within 0.3 eV can differ, since a flatter band nearby can outweigh that state.", "The empty d shell of Ca is projected on for the shares, and not for the counts.", "The d shell of Ca is wide enough to take in part of the neighbours' states, so its weight in the filled states can be too high.", "The remaining notes are on the crystal's structure and ground state.", "The gap in r²SCAN+U may be too narrow, but a U on Mo or W can also open a gap in a crystal that is really a metal.", "r²SCAN+U can choose the wrong magnetic order, or give one to a crystal that really has none."], "caution": "Some of these results are doubtful; see the notes after them.", "structure": {"cell": {"a": 12.547}, "sites": [["Ca", "24c", 0.125, 0, 0.25], ["Ge", "24d", 0.375, 0, 0.25], ["Mo", "16a", 0, 0, 0], ["O", "96h", 0.0351, 0.0546, 0.6567]], "relaxed_in": "r²SCAN+U (U = 2.7 eV on Mo)", "starting_structure": "a calculated one from the Alexandria database"}, "values": {"filled_shells": {"Ge 4s": {"electrons_per_atom": 0.5, "centre_eV": -8.39, "lower_mark_eV": -8.7, "upper_mark_eV": -6.8}, "Ge 4p": {"electrons_per_atom": 1.0, "centre_eV": -5.52, "lower_mark_eV": -6.3, "upper_mark_eV": -3.6}, "Mo 4d": {"electrons_per_atom": 4.1, "centre_eV": -2.62, "lower_mark_eV": -6.1, "upper_mark_eV": -0.1}, "O 2p": {"electrons_per_atom": 5.1, "centre_eV": -3.81, "lower_mark_eV": -6.5, "upper_mark_eV": -2.2}}, "shares_within_0.3_eV_of_the_valence_band_top_percent": {"Mo 4d": 59, "O 2p": 37, "Ge 4p": 1, "Ca 3d": 1, "the rest": 2}, "shares_within_0.3_eV_of_the_conduction_band_bottom_percent": {"Ge 4s": 20, "O 2p": 10, "Mo 4d": 9, "Ca 3d": 9, "the rest": 51}, "shares_of_the_highest_filled_state_percent": {"Mo 4d": 56, "O 2p": 40, "Ge 4p": 1, "Ca 3d": 1, "the rest": 2}, "shares_of_the_lowest_empty_state_percent": {"Ge 4s": 19, "Ca 3d": 9, "Mo 4d": 9, "O 2p": 8, "the rest": 56}}, "ground_state": {"method": "r²SCAN+U", "program": "our DFT code", "energy_above_hull_meV_per_atom": 0, "magnetic_order": "antiferromagnetic"}, "notes_on_the_results": {"notes": ["The rest of the states lies in shells that aren't named, such as most elements' outer s, or in no orbital, as between the atoms. At the conduction-band bottom it is so large that the named shells are a poor description. Most metals' empty p shells aren't projected on, so their neighbours' counts and shares take in part of that weight."]}, "run_times": {"this_property": ["Our DFT code, r²SCAN+U single point with density of states, 2 runs (80 atoms, 3×3×3 k-mesh, 7×7×7 k-mesh for the density of states, spin-polarised): 13 min each on 16 vCPUs (Intel Xeon).", "Of these, the runs added for the analysis of the shells (methods run: r²SCAN+U) used 3.5 vCPU-hours.", "Of these, the runs added for the analysis of the band edges (methods run: r²SCAN+U) used 3.5 vCPU-hours.", "A calculation may also rest on runs that weren't added for it."]}}